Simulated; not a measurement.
{"formula": "CuMnS2", "space_group": "P-4m2", "property": "magnetic ground state among collinear orders", "method": {"name": "r²SCAN", "program": "dft", "known_error": "On metals of V to Ni other than oxides and halides in our tests, it told rightly whether a magnet has a net moment or is an antiferromagnet in 82 of 96, made strong magnets' net moments 14% too large on average, and gave moments to 13 of 22 that have no magnetic order. Its competing phases and elements may have used any of our builds. Put on one zero, their energies agreed within 0.13 meV per atom in nine of ten, but about one magnetic run in fifty ended in another state."}, "notes": ["The moments are spins alone, and a site's is that within a sphere whose radius is about 0.4 of its atom's shortest bond.", "The polarisation is averaged over about 0.1 eV.", "Without a U, r²SCAN can turn an insulating sulfide or selenide with moments into a metal, as r²SCAN did GaV₄S₈ in our tests, though most such metals had no gap in HSE06 either.", "r²SCAN can give a metal moments that are too large, or that the real one lacks, and can choose the wrong order."], "caution": "Some of these results are doubtful; see the notes after them.", "values": {"magnetic_order": "ferromagnetic", "kind_of_order_is_decided_in_this_method": true, "net_moment_μB_per_formula_unit": 4.0, "magnetisation_T": 0.62, "site_moments_μB": {"Cu": -0.2, "Mn": 3.9, "S": -0.08}, "spin_polarisation_at_fermi_level_percent": 100, "whole_band_gap_of_the_insulating_spin_eV": 1.8, "list_of_orders": [{"order": "parallel spins", "energy_meV_per_magnetic_atom": 0}, {"order": "spins opposed in half of the Mn–Mn pairs at 3.79 Å and all at 5.28 Å", "energy_meV_per_magnetic_atom": 42}, {"order": "spins opposed in none of the Mn–Mn pairs at 3.79 Å and half at 5.28 Å", "energy_meV_per_magnetic_atom": 46}, {"order": "spins opposed in none of the Mn–Mn pairs at 3.79 Å and all at 5.28 Å", "energy_meV_per_magnetic_atom": 87}, {"order": "spins opposed in all of the Mn–Mn pairs at 3.79 Å and none at 5.28 Å", "energy_meV_per_magnetic_atom": 171}]}, "structure": {"cell": {"a": 3.786, "c": 5.285}, "sites": [["Cu", "1a", 0, 0, 0], ["Mn", "1c", 0.5, 0.5, 0.5], ["S", "2g", 0, 0.5, 0.2383]], "relaxed_in": "r²SCAN", "starting_structure": "a calculated one from the Open Quantum Materials Database"}, "ground_state": {"method": "r²SCAN", "program": "dft", "energy_above_hull_meV_per_atom": 15}, "notes_on_the_results": {"notes": ["By their coarse meshes of k-points, the list's energies can be several meV off.", "This is the lowest state found from seven collinear starts. The list's distances and energies, per Mn, are from rougher runs with fewer k-points, on the structure relaxed from parallel spins. With the two compared states relaxed and with the full k-points, the best other state lies 44 meV per Mn higher. The list leaves out further states, from +116 up.", "The Mn ions lie on a symmetry axis and, by a rough count from the net moment, may have their d level partly filled, and no run started from a Jahn–Teller distortion that alternates from ion to ion. So r²SCAN could have missed a gap that needs such a distortion, or an order of the orbitals or charges.", "It is a half-metal, with its gap in the minority spin."]}}